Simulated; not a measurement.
{"formula": "Y5CuAg4", "space_group": "P4/mmm", "property": "electric field gradients and quadrupole couplings", "method": {"name": "r²SCAN", "program": "dft", "known_error": "In our tests on 74 crystals, 83 quadrupole couplings of various elements lay typically 10% from the measured ones, and within 25% four times in five, though small ones can be far off."}, "notes": ["The gradients are for atoms at rest. Vzz is the tensor's principal value of largest size. A coupling is the size of eQVzz/h, for the isotope's tabulated quadrupole moment Q (Stone, IAEA, INDC(NDS)-0833, 2021). A site's number counts its element's sites in the structure's order."], "caution": "Some of these results are doubtful; see the notes after them.", "values": {"sites": {"Y1": {"Vzz_1e21_V_per_m2": -0.4, "asymmetry": 0.0}, "Y2": {"Vzz_1e21_V_per_m2": -0.45, "asymmetry": 0.0}, "Y3": {"Vzz_1e21_V_per_m2": 1.09, "asymmetry": 0.0}, "Cu": {"Vzz_1e21_V_per_m2": 0.54, "asymmetry": 0.0, "Vzz_axis": "along c", "isotope": "63Cu", "quadrupole_coupling_size_MHz": 2.89, "highest_NQR_line_MHz": 1.45}, "Ag1": {"Vzz_1e21_V_per_m2": 0.16, "asymmetry": 0.0}, "Ag2": {"Vzz_1e21_V_per_m2": -0.62, "asymmetry": 0.0}}}, "structure": {"cell": {"a": 3.59, "c": 18.023}, "sites": [["Y", "1a", 0, 0, 0], ["Y", "2g", 0, 0, 0.2033], ["Y", "2g", 0, 0, 0.4073], ["Cu", "1d", 0.5, 0.5, 0.5], ["Ag", "2h", 0.5, 0.5, 0.1017], ["Ag", "2h", 0.5, 0.5, 0.3046]], "relaxed_in": "r²SCAN", "starting_structure": "a calculated one from the Alexandria database"}, "ground_state": {"method": "r²SCAN", "program": "dft", "energy_above_hull_meV_per_atom": 7, "magnetic_order": "none"}, "notes_on_the_results": {"notes": ["At Cu, a coarser mesh of k-points changes the gradient by 23%.", "By Löwdin's projections, Cu's d orbitals hold 9.70 electrons, and dxy + dx²−y² − (dxz + dyz)/2 − dz² is 0.00, with z along the axis of Vzz. These counts move charge from anions to cations, so they compare only between sites with like neighbours, and to about 0.03 electron. A positive imbalance makes Vzz more positive, but uneven p orbitals, which aren't counted, often outweigh it.", "At Y1, Y2, Y3, Ag1 and Ag2, a coarser mesh of k-points may change the gradient by up to a quarter, or by 0.04 × 10²¹ V/m² where it is small."]}, "run_times": {"this_property": ["r²SCAN single point with electric field gradients (10 atoms, 1,734 k-points): 17 s on 16 vCPUs (AMD EPYC).", "r²SCAN single point with electric field gradients (10 atoms, 800 k-points): 34 s on 4 vCPUs (AMD EPYC).", "r²SCAN single point (10 atoms, 392 k-points): 37 s on 4 vCPUs (AMD EPYC).", "Together these used 9.3 vCPU-minutes."]}}